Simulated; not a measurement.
{"material": "amorphous SiO₂/largely crystalline HfO₂ with an oxide layer of 75% La and 25% Lu", "family": "dipole layers between amorphous silica and largely crystalline hafnia", "design": {"dopant": "Lu", "codopant": "La", "share": 75}, "added_cations_1e14_per_cm2": {"La": 5.44, "Lu": 1.81}, "method": "Learned potentials made this structure. NEP89 quenched the two films, and PET-MAD relaxed them, and then, with every mass set to 25 u, melted the middle of the stack at 5000 K, held it at 3200 K for 4.5 ps, cooled it to 1400 K in 9 ps and then to 100 K, and relaxed it. r²SCAN at 500 eV (PAW, Γ point, dipole correction) then relaxed it for up to 12 steps, towards 0.12 eV/Å. Atoms tagged 0 stayed where the potentials put them, and those tagged 2 moved as one body. The undoped stacks' and crystalline oxides' values were calculated beforehand in the DFT code, with the same PAW files. A threshold shift is the vacuum step of a blank, which is the same stack with a layer of HfO₂, less this stack's.", "check_against_measurements": "This method missed its check: for six elements, differences between mean shifts were 0.32 V off, where 0.25 was allowed and predicting no change gives 0.44. That supports a large change's direction, and not its size. The other quantities are unchecked. No measured shift was compared for Lu.", "limits": "There is no silicon channel, gate metal or fixed charge, and the layer was put at the interface by hand. The potentials have no explicit long-range electrostatics. PET-MAD's energies favour large dipoles more than r²SCAN's do, so it probably exaggerates differences between layers. The slab's free faces can set its gap. The melt's height is fixed by an assumed volume for each oxide, which the added thickness mostly repeats.", "note": "This is one small glass. Its step scatters from glass to glass by 0.6 to 1.2 V, depending on the layer, so only the mean of many is a prediction. A state's shares are as the DFT code divides it among the atoms, and another division would give other shares.", "zero_of_the_shifts": "The blank only adds HfO₂ to HfO₂, which should shift nothing, yet its vacuum step lies 0.26 ± 0.05 V from that of the stack with no layer, for an unknown cause. So the zero of these shifts is unsure by about that much, and those from the blank were mostly more negative than the measured ones.", "threshold_shift_of_all_cells_V": {"mean": -0.518, "standard_error": 0.065, "cells": 128, "mean_from_the_stack_with_no_layer": -0.254}, "r2SCAN": {"vacuum_step_hafnia_less_silica_eV": -1.162, "slab_gap_eV": 4.344, "highest_filled_state_shares": {"O": 0.95, "Si": 0.0, "Hf": 0.04, "Lu": 0.0, "La": 0.0}, "lowest_empty_state_shares": {"O": 0.5, "Si": 0.01, "Hf": 0.27, "Lu": 0.02, "La": 0.2}, "threshold_shift_V": -0.663, "largest_force_left_eV_per_angstrom": 0.046, "dopants": {"La": {"effective_coordination_number": 5.21, "oxygen_bond_angstrom": 2.413, "share_of_its_oxygens_on_Si": 0.21, "share_of_its_oxygens_on_Hf": 0.75}, "Lu": {"effective_coordination_number": 4.84, "oxygen_bond_angstrom": 2.159, "share_of_its_oxygens_on_Si": 0.55, "share_of_its_oxygens_on_Hf": 0.45}}, "Si_O_Si_bridges": 42, "oxygens_on_one_Si": 12, "O_O_bonds": 0}, "structure_from_the_learned_potentials": {"cell_angstrom": [10.5, 10.5, 30.0], "elements": "O Si O O O O O O Si Si O O O Si O O O Si O O Si O O O Si Si O Si Si Si Si O O O O O O Si Si O Si O Si O O O O O Si Si O O O Si O O O Si O O Si O Si O O Si Si O O O O O Hf O O O Hf O O O O O O O O O Hf O Hf O O O O O O O Hf O O O O O Hf O Hf O O O Hf O Hf Hf Hf O O O Hf O Hf Hf O O O Hf Hf O Hf O Hf O O Hf O O O Hf O Hf Hf Hf O Hf O O O O O O O Lu La O O O La O La La O La O Lu La O", "tags": "11000011000111110101000110110001100010001001010111000100100101010110100021211122221122221212212211122111121222221212111121122122212211111212211111111111111111111111", "positions_angstrom": [[3.633, 2.354, 14.239], [0.776, 1.117, 9.58], [7.84, 9.416, 5.964], [8.157, 5.403, 7.754], [1.144, 0.239, 6.211], [3.814, 4.537, 5.952], [5.997, 9.768, 13.12], [6.748, 0.908, 10.03], [5.002, 1.686, 6.486], [2.759, 5.348, 6.914], [5.724, 2.92, 5.741], [1.237, 2.576, 12.988], [4.25, 0.038, 9.803], [5.13, 0.442, 19.71], [9.441, 6.535, 12.258], [6.129, 8.925, 10.658], [7.448, 3.324, 9.262], [8.854, 5.149, 11.662], [1.737, 1.59, 8.333], [6.92, 4.324, 19.428], [8.158, 5.497, 6.126], [0.932, 2.723, 6.013], [3.029, 6.828, 6.333], [9.242, 5.045, 10.104], [9.936, 8.134, 12.053], [9.995, 9.21, 9.016], [9.869, 8.553, 10.486], [2.468, 1.619, 13.417], [6.322, 9.556, 6.53], [4.019, 7.942, 6.948], [8.679, 4.283, 8.804], [5.286, 5.751, 10.304], [9.476, 3.832, 12.42], [1.177, 5.092, 6.813], [6.14, 9.698, 8.148], [0.122, 8.522, 5.968], [1.953, 0.373, 14.292], [4.744, 5.787, 8.81], [5.435, 4.437, 6.195], [9.903, 0.354, 9.066], [5.355, 8.726, 12.08], [5.652, 0.36, 5.87], [0.051, 3.935, 6.591], [4.872, 4.707, 12.803], [9.838, 3.474, 7.986], [5.18, 2.911, 10.525], [8.956, 8.503, 8.004], [1.686, 0.064, 10.488], [10.32, 2.435, 12.194], [6.163, 2.347, 9.427], [4.578, 7.365, 8.385], [5.369, 8.294, 6.116], [9.338, 4.465, 5.637], [3.206, 10.406, 11.021], [8.583, 6.984, 5.726], [2.973, 9.179, 6.858], [0.231, 2.253, 10.618], [1.333, 9.26, 6.815], [5.412, 1.902, 8.032], [3.343, 1.178, 12.067], [9.041, 8.372, 6.382], [6.125, 1.758, 19.971], [1.845, 1.586, 6.713], [4.536, 7.3, 15.191], [5.596, 4.886, 7.757], [5.704, 5.685, 11.878], [5.831, 10.129, 9.633], [3.397, 1.702, 6.304], [0.797, 8.196, 12.865], [3.217, 5.222, 8.497], [0.969, 8.95, 8.371], [6.674, 5.241, 5.496], [6.518, 7.785, 24.077], [5.582, 10.268, 16.246], [10.474, 6.046, 24.451], [9.65, 5.988, 20.667], [7.805, 2.523, 19.031], [9.078, 2.5, 20.782], [2.416, 9.543, 24.498], [5.221, 9.534, 24.447], [2.735, 4.287, 22.674], [0.015, 4.298, 22.487], [3.154, 9.053, 16.831], [7.118, 7.362, 20.085], [2.417, 6.037, 24.492], [7.99, 0.788, 22.686], [6.516, 0.786, 24.074], [7.662, 9.539, 24.504], [10.42, 4.091, 20.29], [0.021, 0.79, 22.49], [8.795, 0.67, 18.709], [10.467, 2.55, 24.441], [2.74, 0.788, 22.683], [1.161, 0.269, 17.071], [5.271, 7.78, 22.489], [7.993, 7.792, 22.693], [5.072, 8.305, 16.683], [1.014, 2.217, 20.059], [4.346, 6.049, 20.754], [5.264, 4.284, 22.481], [2.41, 2.542, 24.493], [6.066, 9.864, 18.865], [2.715, 2.718, 19.113], [4.078, 4.3, 18.76], [1.252, 8.819, 17.602], [0.023, 7.804, 22.498], [7.258, 8.276, 16.9], [7.987, 4.294, 22.681], [3.855, 6.037, 22.964], [7.658, 2.539, 24.492], [9.105, 6.042, 22.977], [1.267, 4.291, 24.07], [2.971, 6.111, 18.818], [5.27, 0.781, 22.486], [0.902, 9.71, 19.482], [5.22, 6.03, 24.443], [5.349, 7.901, 20.302], [3.84, 2.753, 20.862], [0.06, 7.88, 20.328], [7.764, 0.174, 13.418], [5.216, 2.538, 24.44], [7.271, 5.176, 11.968], [8.554, 5.323, 16.099], [1.273, 7.792, 24.081], [1.267, 0.791, 24.075], [2.34, 2.831, 17.161], [3.856, 9.538, 22.969], [7.663, 6.035, 24.502], [9.1, 2.543, 22.967], [10.033, 2.552, 15.608], [10.472, 9.55, 24.462], [3.851, 2.538, 22.963], [3.907, 1.04, 18.774], [9.499, 1.201, 12.857], [1.946, 7.4, 19.88], [7.333, 10.322, 17.218], [4.711, 7.259, 18.436], [6.513, 4.287, 24.069], [10.191, 0.606, 20.21], [9.109, 9.543, 22.981], [2.741, 7.79, 22.686], [5.212, 4.153, 20.397], [1.55, 4.613, 19.238], [10.049, 7.65, 18.382], [8.78, 8.931, 12.913], [0.617, 5.935, 14.898], [9.396, 3.928, 18.554], [6.866, 1.986, 13.516], [8.336, 0.096, 15.335], [0.073, 0.46, 15.337], [0.647, 4.395, 16.596], [3.732, 9.092, 11.871], [2.062, 6.631, 17.166], [0.315, 8.681, 15.786], [3.444, 0.925, 16.33], [7.15, 2.008, 17.191], [2.284, 7.494, 14.595], [7.96, 3.172, 15.309], [5.566, 7.191, 12.48], [9.224, 7.193, 14.931], [4.474, 9.762, 20.72], [5.085, 2.675, 12.586], [8.095, 6.268, 18.401], [9.306, 9.438, 20.918]]}, "structure_after_r2SCAN": {"cell_angstrom": [10.5, 10.5, 30.0], "elements": "O Si O O O O O O Si Si O O O Si O O O Si O O Si O O O Si Si O Si Si Si Si O O O O O O Si Si O Si O Si O O O O O Si Si O O O Si O O O Si O O Si O Si O O Si Si O O O O O Hf O O O Hf O O O O O O O O O Hf O Hf O O O O O O O Hf O O O O O Hf O Hf O O O Hf O Hf Hf Hf O O O Hf O Hf Hf O O O Hf Hf O Hf O Hf O O Hf O O O Hf O Hf Hf Hf O Hf O O O O O O O Lu La O O O La O La La O La O Lu La O", "tags": "11000011000111110101000110110001100010001001010111000100100101010110100021211122221122221212212211122111121222221212111121122122212211111212211111111111111111111111", "positions_angstrom": [[3.611, 2.486, 14.134], [0.758, 1.137, 9.573], [7.84, 9.416, 5.964], [8.157, 5.403, 7.754], [1.144, 0.239, 6.211], [3.814, 4.537, 5.952], [5.985, 9.874, 13.077], [6.665, 0.939, 10.063], [5.002, 1.686, 6.486], [2.759, 5.348, 6.914], [5.724, 2.92, 5.741], [1.256, 2.705, 12.889], [4.192, 0.024, 9.764], [4.998, 0.821, 19.607], [9.483, 6.626, 12.237], [6.077, 8.947, 10.646], [7.448, 3.324, 9.262], [8.894, 5.251, 11.634], [1.737, 1.59, 8.333], [6.764, 4.697, 19.285], [8.158, 5.497, 6.126], [0.932, 2.723, 6.013], [3.029, 6.828, 6.333], [9.254, 5.086, 10.075], [9.904, 8.228, 12.027], [9.995, 9.21, 9.016], [9.805, 8.56, 10.456], [2.455, 1.716, 13.332], [6.322, 9.556, 6.53], [4.019, 7.942, 6.948], [8.679, 4.283, 8.804], [5.292, 5.798, 10.303], [9.484, 3.918, 12.382], [1.177, 5.092, 6.813], [6.14, 9.698, 8.148], [0.122, 8.522, 5.968], [1.89, 0.529, 14.248], [4.744, 5.787, 8.81], [5.435, 4.437, 6.195], [9.903, 0.354, 9.066], [5.336, 8.782, 12.089], [5.652, 0.36, 5.87], [0.051, 3.935, 6.591], [4.958, 4.752, 12.803], [9.838, 3.474, 7.986], [5.12, 3.01, 10.437], [8.956, 8.503, 8.004], [1.645, 0.083, 10.494], [10.323, 2.529, 12.139], [6.139, 2.38, 9.414], [4.578, 7.365, 8.385], [5.369, 8.294, 6.116], [9.338, 4.465, 5.637], [3.169, 10.412, 11.003], [8.583, 6.984, 5.726], [2.973, 9.179, 6.858], [0.198, 2.306, 10.562], [1.333, 9.26, 6.815], [5.412, 1.902, 8.032], [3.33, 1.211, 12.012], [9.041, 8.372, 6.382], [6.018, 2.111, 19.848], [1.845, 1.586, 6.713], [4.427, 7.706, 15.067], [5.596, 4.886, 7.757], [5.743, 5.761, 11.868], [5.781, 10.144, 9.621], [3.397, 1.702, 6.304], [0.796, 8.438, 12.74], [3.217, 5.222, 8.497], [0.969, 8.95, 8.371], [6.674, 5.241, 5.496], [6.4, 8.193, 23.961], [5.482, 10.626, 16.154], [10.356, 6.454, 24.334], [9.519, 6.391, 20.566], [7.667, 2.905, 18.905], [8.931, 2.899, 20.665], [2.298, 9.95, 24.381], [5.103, 9.942, 24.33], [2.616, 4.695, 22.557], [-0.103, 4.706, 22.371], [3.048, 9.411, 16.774], [6.969, 7.765, 20.004], [2.298, 6.445, 24.375], [7.872, 1.196, 22.57], [6.398, 1.193, 23.957], [7.544, 9.947, 24.387], [10.288, 4.483, 20.186], [-0.097, 1.197, 22.374], [8.658, 1.045, 18.604], [10.348, 2.958, 24.325], [2.622, 1.195, 22.566], [1.049, 0.641, 16.998], [5.153, 8.187, 22.372], [7.875, 8.2, 22.576], [4.959, 8.67, 16.58], [0.876, 2.62, 19.951], [4.181, 6.455, 20.647], [5.146, 4.692, 22.365], [2.292, 2.949, 24.376], [5.911, 10.218, 18.764], [2.582, 3.128, 19.012], [3.946, 4.702, 18.64], [1.145, 9.191, 17.546], [-0.095, 8.211, 22.381], [7.138, 8.606, 16.826], [7.869, 4.701, 22.564], [3.736, 6.444, 22.848], [7.539, 2.947, 24.376], [8.987, 6.45, 22.86], [1.148, 4.699, 23.954], [2.843, 6.503, 18.693], [5.152, 1.189, 22.37], [0.761, 10.118, 19.398], [5.101, 6.438, 24.326], [5.206, 8.308, 20.182], [3.724, 3.171, 20.746], [-0.072, 8.287, 20.223], [7.742, 0.318, 13.341], [5.097, 2.945, 24.323], [7.313, 5.284, 11.94], [8.356, 5.636, 16.035], [1.154, 8.2, 23.964], [1.149, 1.199, 23.959], [2.217, 3.215, 17.066], [3.738, 9.946, 22.853], [7.544, 6.443, 24.385], [8.982, 2.95, 22.851], [9.861, 2.88, 15.495], [10.354, 9.958, 24.345], [3.733, 2.946, 22.846], [3.779, 1.442, 18.686], [9.536, 1.29, 12.833], [1.817, 7.858, 19.684], [7.224, 10.673, 17.133], [4.609, 7.605, 18.324], [6.394, 4.694, 23.953], [10.052, 1.01, 20.106], [8.991, 9.95, 22.865], [2.623, 8.198, 22.569], [5.068, 4.585, 20.28], [1.422, 5.014, 19.154], [9.904, 8.035, 18.284], [8.722, 9.03, 12.851], [0.406, 6.317, 14.884], [9.26, 4.322, 18.463], [6.879, 2.123, 13.374], [8.268, 0.258, 15.255], [-0.036, 0.789, 15.245], [0.457, 4.736, 16.513], [3.707, 9.125, 11.885], [1.943, 7.006, 17.047], [0.202, 9.052, 15.723], [3.322, 1.268, 16.288], [7.046, 2.358, 17.054], [2.135, 7.874, 14.565], [7.797, 3.537, 15.136], [5.592, 7.253, 12.488], [9.033, 7.59, 14.984], [4.32, 10.165, 20.617], [5.067, 2.727, 12.493], [7.943, 6.63, 18.341], [9.176, 9.838, 20.808]]}, "run_times": ["melt and quench of 2 cells with the learned potential PET-MAD, 64 runs (164 atoms): 2,238 to 6,788 s each on 4 vCPUs (AMD EPYC, Intel Xeon).", "r²SCAN relaxation, 128 runs (164 atoms): 142 to 1,430 s each on 16 vCPUs (AMD EPYC, Intel Xeon).", "HSE06 single point, 4 runs (164 atoms): 454 to 847 s each on 16 vCPUs (AMD EPYC, Intel Xeon)."]}